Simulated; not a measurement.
{"material": "amorphous SiO₂/largely crystalline HfO₂ with an oxide layer of 75% Sc and 25% Nb", "family": "dipole layers between amorphous silica and largely crystalline hafnia", "design": {"dopant": "Sc", "codopant": "Nb", "share": 25}, "added_cations_1e14_per_cm2": {"Nb": 1.81, "Sc": 5.44}, "method": "Learned potentials made this structure. NEP89 quenched the two films, and PET-MAD relaxed them, and then, with every mass set to 25 u, melted the middle of the stack at 5000 K, held it at 3200 K for 4.5 ps, cooled it to 1400 K in 9 ps and then to 100 K, and relaxed it. r²SCAN at 500 eV (PAW, Γ point, dipole correction) then relaxed it for up to 12 steps, towards 0.12 eV/Å. Atoms tagged 0 stayed where the potentials put them, and those tagged 2 moved as one body. The undoped stacks' and crystalline oxides' values were calculated beforehand in the DFT code, with the same PAW files. A threshold shift is the vacuum step of a blank, which is the same stack with a layer of HfO₂, less this stack's.", "check_against_measurements": "This method missed its check: for six elements, differences between mean shifts were 0.32 V off, where 0.25 was allowed and predicting no change gives 0.44. That supports a large change's direction, and not its size. The other quantities are unchecked. No measured shift was compared for Nb. Measured with Sc alone, in other stacks: −0.05 V for a whole film of its oxide, with fixed charge taken out (Adachi et al., ECS Transactions 11(4), 157, 2007).", "limits": "There is no silicon channel, gate metal or fixed charge, and the layer was put at the interface by hand. The potentials have no explicit long-range electrostatics. PET-MAD's energies favour large dipoles more than r²SCAN's do, so it probably exaggerates differences between layers. The slab's free faces can set its gap. The melt's height is fixed by an assumed volume for each oxide, which the added thickness mostly repeats.", "note": "This is one small glass. Its step scatters from glass to glass by 0.6 to 1.2 V, depending on the layer, so only the mean of many is a prediction. A state's shares are as the DFT code divides it among the atoms, and another division would give other shares.", "zero_of_the_shifts": "The blank only adds HfO₂ to HfO₂, which should shift nothing, yet its vacuum step lies 0.26 ± 0.05 V from that of the stack with no layer, for an unknown cause. So the zero of these shifts is unsure by about that much, and those from the blank were mostly more negative than the measured ones. This layer's mean shift is negative from the blank and positive from the stack with no layer, so the calculation doesn't show which way it moves a threshold.", "threshold_shift_of_all_cells_V": {"mean": -0.209, "standard_error": 0.058, "cells": 128, "mean_from_the_stack_with_no_layer": 0.055}, "r2SCAN": {"vacuum_step_hafnia_less_silica_eV": -0.979, "slab_gap_eV": 3.698, "highest_filled_state_shares": {"Si": 0.0, "O": 0.93, "Hf": 0.04, "Sc": 0.03, "Nb": 0.0}, "lowest_empty_state_shares": {"Si": 0.01, "O": 0.31, "Hf": 0.04, "Sc": 0.04, "Nb": 0.6}, "threshold_shift_V": -1.104, "largest_force_left_eV_per_angstrom": 0.249, "dopants": {"Nb": {"effective_coordination_number": 4.38, "oxygen_bond_angstrom": 1.923, "share_of_its_oxygens_on_Si": 0.3, "share_of_its_oxygens_on_Hf": 0.5}, "Sc": {"effective_coordination_number": 5.37, "oxygen_bond_angstrom": 2.112, "share_of_its_oxygens_on_Si": 0.44, "share_of_its_oxygens_on_Hf": 0.52}}, "Si_O_Si_bridges": 42, "oxygens_on_one_Si": 12, "O_O_bonds": 0}, "structure_from_the_learned_potentials": {"cell_angstrom": [10.5, 10.5, 29.0], "elements": "Si Si Si O O Si O Si O O O O O Si O Si O Si O O O Si O O Si O O O O O Si Si Si O Si Si O Si O O O O Si O Si O O O O O Si Si O O O Si Si O O O Si O O Si O O O O O O O O Hf O O O Hf O O O O O O O O O O O Hf Hf O O O O Hf O Hf Hf Hf Hf Hf O O O O Hf O Hf O Hf Hf O O O O Hf O O Hf O Hf Hf Hf O O Hf Hf O Hf Hf O O O O Hf O O O O O O O O O O O Sc O Nb Sc O Sc O Sc Sc O O O Sc O O Nb O O O O", "tags": "1000001001111010101000100000111111001100000110100011111111101111011010001222122122122221111112211121212112121222112111222112211122122121112212211111111111111111111111", "positions_angstrom": [[4.414, 6.22, 11.94], [4.351, 6.326, 8.813], [2.448, 8.462, 7.964], [2.838, 4.144, 6.124], [7.627, 9.33, 5.266], [5.653, 1.527, 7.713], [4.977, 0.934, 9.08], [7.677, 0.293, 5.96], [6.146, 0.677, 6.394], [10.404, 2.772, 18.481], [7.154, 7.847, 12.642], [3.88, 6.258, 10.39], [4.216, 7.693, 12.626], [7.079, 5.138, 6.066], [8.029, 10.131, 13.242], [1.261, 4.443, 6.374], [0.238, 6.299, 10.261], [0.442, 7.311, 6.315], [2.021, 8.772, 11.735], [1.574, 8.473, 6.58], [0.241, 3.421, 5.572], [9.214, 2.897, 5.889], [8.646, 5.624, 12.05], [8.537, 1.519, 5.23], [8.112, 7.9, 5.896], [5.745, 7.101, 8.654], [7.882, 7.853, 7.517], [10.353, 6.924, 7.765], [9.293, 4.724, 9.356], [0.689, 2.017, 11.588], [1.324, 9.581, 10.511], [9.887, 1.229, 11.08], [7.247, 6.23, 12.657], [8.65, 1.621, 14.756], [7.291, 6.694, 8.506], [4.309, 4.074, 6.802], [5.733, 9.738, 14.306], [7.064, 8.971, 13.786], [3.362, 9.729, 8.312], [4.557, 2.524, 7.115], [8.149, 4.062, 5.505], [8.451, 0.153, 7.378], [8.473, 1.536, 8.247], [10.395, 10.147, 11.001], [3.838, 10.466, 9.655], [7.405, 5.312, 7.658], [1.36, 8.634, 9.198], [3.285, 7.091, 7.878], [7.002, 2.208, 8.316], [9.685, 7.836, 5.462], [3.556, 9.11, 12.183], [9.163, 5.852, 10.55], [8.017, 6.836, 9.93], [3.765, 5.162, 12.984], [8.699, 1.72, 12.086], [7.839, 1.237, 13.347], [3.767, 4.104, 14.226], [9.195, 1.396, 9.649], [2.575, 4.582, 15.274], [4.376, 4.826, 8.237], [10.218, 1.284, 14.997], [5.969, 5.741, 11.814], [5.086, 3.818, 15.135], [0.088, 5.578, 8.741], [0.984, 4.418, 7.993], [3.383, 2.624, 13.587], [2.369, 0.39, 10.276], [9.368, 2.627, 7.487], [7.528, 8.302, 15.213], [7.318, 6.586, 5.332], [1.026, 5.926, 5.736], [5.529, 4.662, 5.877], [1.483, 9.836, 19.664], [3.869, 6.391, 21.948], [6.356, 1.145, 23.707], [3.869, 9.891, 21.95], [6.652, 2.86, 19.621], [6.399, 6.392, 21.75], [1.152, 6.387, 21.771], [5.274, 4.561, 20.126], [6.355, 4.642, 23.704], [3.557, 1.137, 23.768], [1.752, 7.973, 15.464], [8.796, 8.139, 23.77], [1.111, 4.638, 23.727], [6.356, 8.148, 23.7], [9.126, 2.884, 21.956], [5.002, 9.991, 18.23], [6.516, 9.961, 19.659], [3.962, 8.059, 18.198], [3.072, 1.292, 16.068], [10.492, 1.144, 16.579], [5.147, 6.29, 18.24], [6.398, 9.898, 21.746], [2.408, 6.388, 23.351], [7.803, 9.93, 17.965], [1.287, 6.376, 19.652], [9.365, 4.462, 18.134], [10.243, 1.136, 22.25], [9.256, 1.074, 18.518], [7.649, 9.889, 23.335], [7.756, 8.166, 19.89], [1.153, 9.889, 21.77], [2.322, 9.428, 17.645], [10.486, 8.071, 20.12], [2.408, 2.887, 23.35], [7.988, 4.642, 16.467], [10.24, 4.636, 22.253], [4.791, 8.211, 16.452], [7.649, 6.389, 23.337], [2.408, 9.888, 23.351], [9.125, 9.887, 21.954], [2.584, 6.258, 17.882], [7.923, 2.589, 17.898], [6.4, 2.887, 21.748], [1.451, 2.829, 19.72], [7.835, 1.119, 19.971], [2.714, 3.105, 17.971], [7.648, 2.885, 23.336], [3.556, 8.138, 23.767], [4.987, 4.641, 22.231], [3.946, 4.694, 18.556], [6.635, 6.457, 19.587], [1.153, 2.882, 21.768], [3.871, 2.89, 21.952], [9.2, 8.214, 18.451], [4.055, 1.327, 17.794], [2.519, 8.08, 19.824], [4.986, 8.142, 22.229], [4.988, 1.141, 22.23], [2.548, 4.66, 19.982], [1.112, 8.14, 23.728], [8.795, 4.635, 23.768], [10.447, 9.886, 18.365], [10.242, 8.139, 22.253], [5.242, 8.162, 20.005], [5.306, 1.271, 20.015], [0.363, 4.357, 16.685], [1.112, 1.14, 23.727], [8.798, 1.135, 23.769], [3.402, 10.414, 13.166], [9.126, 6.388, 21.958], [3.555, 4.64, 23.765], [7.775, 6.948, 17.623], [7.758, 4.73, 19.471], [4.449, 9.559, 10.858], [6.164, 9.515, 16.392], [0.689, 2.439, 14.408], [0.947, 9.406, 16.185], [1.851, 1.419, 13.016], [0.511, 10.444, 14.436], [1.654, 2.928, 16.172], [0.103, 1.08, 20.185], [4.702, 1.076, 14.408], [1.252, 6.037, 16.13], [2.581, 1.048, 19.386], [5.297, 3.099, 17.968], [10.353, 6.434, 18.12], [6.606, 3.024, 16.185], [9.88, 6.291, 15.165], [5.692, 1.121, 16.283], [8.192, 6.416, 15.705], [7.185, 5.777, 14.203], [9.864, 8.551, 16.437], [6.387, 1.841, 13.578], [0.01, 4.678, 20.063]]}, "structure_after_r2SCAN": {"cell_angstrom": [10.5, 10.5, 29.0], "elements": "Si Si Si O O Si O Si O O O O O Si O Si O Si O O O Si O O Si O O O O O Si Si Si O Si Si O Si O O O O Si O Si O O O O O Si Si O O O Si Si O O O Si O O Si O O O O O O O O Hf O O O Hf O O O O O O O O O O O Hf Hf O O O O Hf O Hf Hf Hf Hf Hf O O O O Hf O Hf O Hf Hf O O O O Hf O O Hf O Hf Hf Hf O O Hf Hf O Hf Hf O O O O Hf O O O O O O O O O O O Sc O Nb Sc O Sc O Sc Sc O O O Sc O O Nb O O O O", "tags": "1000001001111010101000100000111111001100000110100011111111101111011010001222122122122221111112211121212112121222112111222112211122122121112212211111111111111111111111", "positions_angstrom": [[4.485, 6.062, 11.925], [4.351, 6.326, 8.813], [2.448, 8.462, 7.964], [2.838, 4.144, 6.124], [7.627, 9.33, 5.266], [5.653, 1.527, 7.713], [5.032, 0.888, 9.085], [7.677, 0.293, 5.96], [6.146, 0.677, 6.394], [10.65, 2.204, 18.293], [7.261, 7.637, 12.486], [3.912, 6.183, 10.388], [4.325, 7.533, 12.613], [7.079, 5.138, 6.066], [8.075, 9.986, 12.951], [1.261, 4.443, 6.374], [0.233, 6.26, 10.244], [0.442, 7.311, 6.315], [2.143, 8.604, 11.666], [1.574, 8.473, 6.58], [0.241, 3.421, 5.572], [9.214, 2.897, 5.889], [8.678, 5.405, 11.986], [8.537, 1.519, 5.23], [8.112, 7.9, 5.896], [5.745, 7.101, 8.654], [7.882, 7.853, 7.517], [10.353, 6.924, 7.765], [9.301, 4.682, 9.296], [0.841, 2.233, 11.246], [1.418, 9.524, 10.56], [10.032, 1.34, 11.02], [7.302, 6.026, 12.617], [9.086, 1.087, 14.705], [7.291, 6.694, 8.506], [4.309, 4.074, 6.802], [5.886, 9.48, 14.164], [7.242, 8.775, 13.615], [3.362, 9.729, 8.312], [4.557, 2.524, 7.115], [8.149, 4.062, 5.505], [8.451, 0.153, 7.378], [8.473, 1.536, 8.247], [10.613, 10.265, 11.131], [3.963, 10.353, 9.652], [7.405, 5.312, 7.658], [1.354, 8.676, 9.19], [3.285, 7.091, 7.878], [7.002, 2.208, 8.316], [9.685, 7.836, 5.462], [3.688, 8.929, 12.112], [9.169, 5.77, 10.517], [8.036, 6.784, 9.92], [3.85, 5.003, 12.971], [8.937, 1.731, 12.157], [8.133, 1.047, 13.368], [3.982, 3.835, 14.116], [9.181, 1.311, 9.654], [2.682, 4.038, 15.094], [4.376, 4.826, 8.237], [10.615, 0.563, 14.782], [6.019, 5.537, 11.774], [5.247, 3.586, 15.093], [0.086, 5.568, 8.726], [0.984, 4.418, 7.993], [3.796, 2.416, 13.286], [2.547, 0.33, 10.396], [9.368, 2.627, 7.487], [7.8, 8.096, 14.997], [7.318, 6.586, 5.332], [1.026, 5.926, 5.736], [5.529, 4.662, 5.877], [1.716, 9.297, 19.446], [4.142, 5.864, 21.764], [6.629, 0.617, 23.523], [4.142, 9.363, 21.765], [6.914, 2.388, 19.433], [6.671, 5.864, 21.566], [1.424, 5.86, 21.587], [5.523, 4.073, 19.946], [6.628, 4.115, 23.52], [3.829, 0.61, 23.583], [1.877, 7.339, 15.365], [9.068, 7.612, 23.586], [1.383, 4.11, 23.543], [6.629, 7.62, 23.516], [9.398, 2.357, 21.771], [5.197, 9.472, 18.065], [6.73, 9.434, 19.481], [4.172, 7.548, 17.966], [3.448, 0.904, 15.882], [10.998, 0.581, 16.362], [5.33, 5.788, 18.061], [6.67, 9.371, 21.562], [2.68, 5.861, 23.166], [8.01, 9.411, 17.822], [1.528, 5.827, 19.466], [9.579, 3.891, 17.918], [10.516, 0.608, 22.066], [9.47, 0.545, 18.346], [7.921, 9.362, 23.151], [7.972, 7.657, 19.802], [1.425, 9.362, 21.585], [2.504, 8.874, 17.45], [10.742, 7.542, 19.941], [2.68, 2.359, 23.166], [8.215, 4.27, 16.289], [10.513, 4.108, 22.069], [5.05, 7.726, 16.247], [7.921, 5.861, 23.153], [2.68, 9.361, 23.167], [9.398, 9.36, 21.769], [2.764, 5.701, 17.696], [8.192, 2.109, 17.692], [6.673, 2.36, 21.563], [1.689, 2.301, 19.534], [8.082, 0.628, 19.784], [2.932, 2.583, 17.798], [7.921, 2.358, 23.152], [3.828, 7.611, 23.582], [5.26, 4.113, 22.047], [4.164, 4.189, 18.374], [6.833, 5.943, 19.397], [1.426, 2.355, 21.584], [4.144, 2.362, 21.767], [9.379, 7.658, 18.369], [4.371, 0.876, 17.681], [2.756, 7.546, 19.633], [5.259, 7.615, 22.045], [5.261, 0.613, 22.046], [2.797, 4.13, 19.821], [1.384, 7.612, 23.543], [9.067, 4.108, 23.584], [10.64, 9.309, 18.112], [10.514, 7.611, 22.068], [5.476, 7.651, 19.81], [5.552, 0.782, 19.792], [0.506, 3.725, 16.43], [1.385, 0.613, 23.543], [9.071, 0.608, 23.585], [3.569, 10.284, 13.001], [9.398, 5.86, 21.774], [3.827, 4.112, 23.581], [7.897, 6.492, 17.522], [7.996, 4.226, 19.284], [4.564, 9.33, 10.745], [6.375, 9.102, 16.238], [1.156, 1.58, 14.076], [1.01, 8.717, 16.096], [2.279, 1.474, 12.391], [0.472, 9.536, 14.394], [1.874, 2.308, 16.01], [0.337, 0.501, 19.98], [4.88, 0.787, 14.364], [1.382, 5.426, 15.958], [2.82, 0.508, 19.209], [5.55, 2.654, 17.818], [10.529, 5.843, 17.966], [6.849, 2.667, 15.948], [10.057, 5.735, 14.916], [5.961, 0.702, 16.226], [8.464, 6.123, 15.591], [7.274, 5.609, 14.165], [9.898, 7.78, 16.338], [6.78, 1.735, 13.886], [0.271, 4.108, 19.88]]}, "run_times": ["melt and quench of 2 cells with the learned potential PET-MAD, 64 runs (166 atoms): 2,977 to 4,756 s each on 4 vCPUs (AMD EPYC, Intel Xeon).", "r²SCAN relaxation, 128 runs (166 atoms): 106 to 1,069 s each on 16 vCPUs (AMD EPYC, Intel Xeon).", "HSE06 single point, 4 runs (166 atoms): 467 to 502 s each on 16 vCPUs (AMD EPYC)."]}